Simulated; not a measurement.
{"formula": "BaGaNpO6", "space_group": "P312", "property": "effective masses", "method": {"name": "r²SCAN without spin–orbit coupling or phonons, as the bare bands' conductivity masses, averaged over each edge's carriers at 300 K", "program": "The DFT code and BoltzTraP2 26.3.1"}, "notes": ["A carrier's mass is the harmonic mean over directions.", "The distance to the next band is the least at one k-point, among the states within 0.1 eV of the edge.", "A density-of-states mass gives the effective density of states at 300 K, and can lie under the conductivity mass where a band isn't parabolic.", "In reality an actinide's 5f bands are much changed by spin–orbit coupling and by correlation, which are left out, so the figures for any edge that is made of them are only a rough guide.", "Coordinates of k are in the reciprocal axes of the conventional cell.", "The remaining notes are on the crystal's structure and ground state.", "Where empty 5f levels set the gap, that in r²SCAN can be far narrower than a hybrid functional's, and we haven't tested it against measurement.", "With spin–orbit coupling a gap in r²SCAN is usually too narrow, so it needn't be nearer the real one than the gap without."], "caution": "Some of these results are doubtful; see the notes after them.", "structure": {"cell": {"a": 5.323, "c": 5.817}, "sites": [["Ba", "1a", 0, 0, 0], ["Ga", "1d", "1/3", "2/3", 0.5], ["Np", "1f", "2/3", "1/3", 0.5], ["O", "6l", 0.0033, 0.3805, 0.6923]], "relaxed_in": "r²SCAN", "starting_structure": "a calculated one from the Alexandria database"}, "values": {"electron_mass_mₑ": 39, "electron_masses_by_direction_mₑ": {"in the ab plane": 43, "along c": 34}, "electron_density_of_states_mass_mₑ": 17, "effective_density_of_conduction_states_at_300_K_per_cm3": 1.7e+21, "conduction_bottom_at": "A", "distance_to_the_next_conduction_band_eV": 0.69, "hole_mass_mₑ": 4.7, "hole_masses_by_direction_mₑ": {"in the ab plane": 8.2, "along c": 2.5}, "hole_density_of_states_mass_mₑ": 4.4, "effective_density_of_valence_states_at_300_K_per_cm3": 2.3e+20, "valence_top_at": "Γ", "distance_to_the_next_valence_band_eV": 0.04}, "ground_state": {"method": "r²SCAN", "program": "dft", "energy_above_hull_meV_per_atom": 158, "magnetic_order": "none"}, "notes_on_the_results": {"notes": ["With spin–orbit coupling the valence top is at a point near k = (0.33, 0.33, 0.1), so the holes' masses may differ from these.", "The gap of these bands, 1.28 eV, is well under HSE06's with spin–orbit coupling, 2.62, so their edges may be other states than the real ones, or have other shapes."], "on_the_method": {"known_error": "We have no test on bands as narrow as its electrons' and holes', whose masses depend strongly on the functional, and whose real carriers often hop as small polarons."}}, "run_times": {"this_property": ["r²SCAN single point with band energies, 2 runs (9 atoms, 81 k-points): 25 s (bands at 55 k-points) and 41 s (bands at 146 k-points) on 4 vCPUs (Intel Xeon).", "r²SCAN single point with band energies, 2 runs (9 atoms, 81 k-points, bands at 320 k-points): 19 to 21 s each on 16 vCPUs (Intel Xeon).", "BoltzTraP2, band interpolation and Boltzmann transport (9 atoms, 4 bands, 161 irreducible k-points): 3 s on 4 vCPUs (AMD EPYC).", "Together these used 15 vCPU-minutes."]}}